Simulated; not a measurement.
{"conductor": "CuAl2 (θ phase)", "space_group": "I4/mcm (140)", "shape": "a free-standing (101) film with both faces ending in Al that, as cut, lies 0.34 Å above the next layer, of Cu", "atoms_in_the_bare_cut's_repeat": "Al12Cu6", "nominal_thickness_nm_at_r²SCAN's_lattice": 1.12, "series": ["The (101) films of CuAl2 (θ phase) with both faces ending in Al that, as cut, lies 0.34 Å above the next layer, of Cu", "Conductors' bare films of about 1.15 nm in thickness"], "about": "The ballistic conductance counts the channels that are open along the current, with the atoms at rest. It's the most that this perfect periodic structure could pass, with ideal contacts, and isn't a resistivity: a real line conducts far less once it's longer than a mean free path, and roughness can scatter its surface's states most.", "method": "Plane-wave PAW DFT in VASP, in r²SCAN, PBEsol and RPBE, at 450 eV, with the datasets Al and Cu, about 15 Å of vacuum and no dipole correction. The structure is r²SCAN's, and in PBEsol and RPBE it's scaled evenly to that method's own bulk volume, without being relaxed again. The self-consistent run, which gives the work function, has a Gaussian smearing of 0.06 eV, and k-points that span 60 Å or more. In its fixed potential we took the bands and their slopes at 192 k-points in r²SCAN. Our own script then continued each level linearly across its cell of that mesh, found the chemical potential at 300 K, and averaged the number of open channels over the electrons' energies. The bulk's values are calculated likewise, along the same direction. The nominal thickness is that of a layer that holds the conductor's atoms at the bulk's mean volume for an atom. The excess energy is at 0 K, over as much of the bulk crystal as its atoms make. 1 fΩ m² is 10⁻¹⁵ Ω m², and one quantum is 77.5 µS.", "structure_found_by": "It's a flat cut through the crystal. It keeps r²SCAN's bulk lattice along its plane, in the shortest repeat. PBEsol relaxed all its atoms, both as cut and from a shaken start with no symmetry. The shaken one ended no lower, to within 7 meV, so r²SCAN then relaxed the other. Longer repeats and other packings weren't searched, so it needn't be the lowest form, and a real film might reconstruct or break up. r²SCAN's relaxation has 0.1 eV of smearing, and k-points that span 40 Å or more. With those it also tried a start with parallel moments and one with mixed signs. No moment of 0.1 μB stayed that lowers the cell by 3 meV, so the final runs start with no spin.", "tests": "Our sums gave free electrons' exact conductance within 1% in one, two and three dimensions, but they can miscount at a node or a small gap, usually upwards, unless the mesh there is very fine. Several metals' bulk conductances are within about 1% of those that a second code, our DFT code, gave by another method, and CoSi's and CuAl2's within 3%. A finer mesh moved most tested bulks' by at most about 1%. In seven films, of Cu, Ru, Mo, NiAl, MoP, CoSi and NbAs, a cutoff of 600 eV, 5 Å more vacuum, denser k-points or a finer mesh for the bands moved r²SCAN's conductance by at most 1.1%, its excess energy by 0.4% and its work function by 0.03 eV (0.7%). ", "lab_check": "The conductance hasn't been checked against measurements. The work functions missed our check, on 24 clean faces of ten elements, in films of 1.5 nm or more, against Derry, Kern and Worth's recommended values (as arXiv:1902.07811 quotes them). On average r²SCAN's were 0.28 eV (5.9%) off, PBEsol's 0.20 eV (4.2%) and RPBE's 0.41 eV (8.7%), mostly too low, where our mark was 5%. Their changes between faces were 38 to 43% off, against a mark of 35%, though about 89% had the right sign.", "doubts": ["Some of these results are doubtful; see the notes after them."], "results": {"r²SCAN": {"ballistic_conductance_along": {"[1-1-1]": {"in_quanta_of_2e2_over_h_per_nm_of_width": 7.86, "per_area_of_the_cross_section_per_fOhm_m2": 0.542, "the_bulk's_per_fOhm_m2": 0.955, "over_the_bulk's": 0.568, "quanta_with_the_chemical_potential_shifted_by_eV": {"-0.2": 8.49, "-0.1": 7.94, "+0.1": 8.46, "+0.2": 9.07}, "conductivity_over_the_bulk's_if_all_states_had_one_lifetime": 0.399}, "[010]": {"in_quanta_of_2e2_over_h_per_nm_of_width": 8.72, "per_area_of_the_cross_section_per_fOhm_m2": 0.602, "the_bulk's_per_fOhm_m2": 0.928, "over_the_bulk's": 0.648, "quanta_with_the_chemical_potential_shifted_by_eV": {"-0.2": 9.01, "-0.1": 8.51, "+0.1": 9.0, "+0.2": 9.37}, "conductivity_over_the_bulk's_if_all_states_had_one_lifetime": 0.425}}, "density_of_states_at_the_chemical_potential_per_eV_and_atom_of_the_conductor": 0.313, "the_bulk's_density_of_states": 0.309, "work_function_eV": 4.54, "excess_energy_eV_per_atom": 0.195, "excess_energy_per_nominal_surface_J_m2": 1.22}, "PBEsol": {"lengths_scaled_by": 1.0025, "ballistic_conductance_along": {"[1-1-1]": {"in_quanta_of_2e2_over_h_per_nm_of_width": 7.98, "per_area_of_the_cross_section_per_fOhm_m2": 0.549, "the_bulk's_per_fOhm_m2": 0.983, "over_the_bulk's": 0.559, "quanta_with_the_chemical_potential_shifted_by_eV": {"-0.2": 8.92, "-0.1": 8.32, "+0.1": 8.78, "+0.2": 9.07}, "conductivity_over_the_bulk's_if_all_states_had_one_lifetime": 0.384}, "[010]": {"in_quanta_of_2e2_over_h_per_nm_of_width": 8.98, "per_area_of_the_cross_section_per_fOhm_m2": 0.618, "the_bulk's_per_fOhm_m2": 0.954, "over_the_bulk's": 0.648, "quanta_with_the_chemical_potential_shifted_by_eV": {"-0.2": 9.38, "-0.1": 8.89, "+0.1": 9.54, "+0.2": 9.32}, "conductivity_over_the_bulk's_if_all_states_had_one_lifetime": 0.414}}, "density_of_states_at_the_chemical_potential_per_eV_and_atom_of_the_conductor": 0.353, "the_bulk's_density_of_states": 0.327, "work_function_eV": 4.5, "excess_energy_eV_per_atom": 0.213, "excess_energy_per_nominal_surface_J_m2": 1.33}, "RPBE": {"lengths_scaled_by": 1.0202, "ballistic_conductance_along": {"[1-1-1]": {"in_quanta_of_2e2_over_h_per_nm_of_width": 7.9, "per_area_of_the_cross_section_per_fOhm_m2": 0.534, "the_bulk's_per_fOhm_m2": 0.971, "over_the_bulk's": 0.55, "quanta_with_the_chemical_potential_shifted_by_eV": {"-0.2": 8.72, "-0.1": 8.22, "+0.1": 8.64, "+0.2": 8.89}, "conductivity_over_the_bulk's_if_all_states_had_one_lifetime": 0.366}, "[010]": {"in_quanta_of_2e2_over_h_per_nm_of_width": 8.96, "per_area_of_the_cross_section_per_fOhm_m2": 0.606, "the_bulk's_per_fOhm_m2": 0.943, "over_the_bulk's": 0.643, "quanta_with_the_chemical_potential_shifted_by_eV": {"-0.2": 9.22, "-0.1": 8.87, "+0.1": 9.39, "+0.2": 9.2}, "conductivity_over_the_bulk's_if_all_states_had_one_lifetime": 0.408}}, "density_of_states_at_the_chemical_potential_per_eV_and_atom_of_the_conductor": 0.366, "the_bulk's_density_of_states": 0.335, "work_function_eV": 4.34, "excess_energy_eV_per_atom": 0.166, "excess_energy_per_nominal_surface_J_m2": 1.0}}, "agreement_on_the_conductance_per_area": {"[1-1-1]": {"range_across_methods_as_percent_of_their_mean": 3, "it_is": "below the bulk's in every method"}, "[010]": {"range_across_methods_as_percent_of_their_mean": 3, "it_is": "below the bulk's in every method"}}, "inside_the_film": {"about": "In r²SCAN. The shares of the conductance along [1-1-1] weigh each state by its projections on the atoms' spheres, which favour d orbitals.", "layers": 18, "spacings_of_the_top_layers_in_the_bulk_and_here_A": [[0.34, 0.263], [0.34, 0.385], [1.192, 1.149]], "percent_of_the_conductance_by_layer_from_the_top": [["Al", 4.1], ["Cu", 8.6], ["Al", 3.6], ["Al", 3.4], ["Cu", 9.0], ["Al", 3.5], ["Al", 3.6], ["Cu", 9.8], ["Al", 4.3], ["Al", 4.3], ["Cu", 9.8], ["Al", 3.6], ["Al", 3.5], ["Cu", 9.0], ["Al", 3.4], ["Al", 3.6], ["Cu", 8.6], ["Al", 4.1]]}, "structure_in_r²SCAN": {"repeat_A": [[4.8699, 0.0, 0.0], [1.1798, 4.7248, 0.0]], "currents'_directions": {"[1-1-1]": [1.0, 0.0, 0.0], "[010]": [0.616, -0.788, 0.0]}, "atoms_A": [["Al", 4.249, 1.603, 7.558], ["Cu", 1.795, 1.421, 7.821], ["Al", 1.795, 3.928, 8.205], ["Al", 4.275, 4.575, 9.355], ["Cu", 3.071, 2.384, 9.711], ["Al", 0.642, 1.735, 10.058], ["Al", 1.842, 4.021, 11.232], ["Cu", 4.274, 3.347, 11.567], ["Al", 3.025, 1.139, 11.91], ["Al", 0.665, 1.743, 13.09], ["Cu", 0.596, 4.26, 13.433], ["Al", 3.028, 3.586, 13.768], ["Al", 3.048, 1.147, 14.942], ["Cu", 1.799, 5.223, 15.289], ["Al", 0.595, 3.032, 15.645], ["Al", 3.074, 3.679, 16.795], ["Cu", 1.895, 1.461, 17.179], ["Al", -0.559, 1.279, 17.442]]}, "notes_on_the_results": {"doubts": ["An atom moved by 0.6 Å from the ideal cut, so this has partly rebuilt itself, and may no longer have the named faces or the crystal's packing."]}, "run_times": ["r²SCAN relaxation of a bulk crystal, in VASP, 2 runs (6 atoms): 89 to 274 s each on 16 vCPUs (AMD EPYC).", "r²SCAN bands of a bulk crystal, in VASP (6 atoms): 454 s on 32 vCPUs (AMD EPYC).", "PBEsol relaxation of a bulk crystal, in VASP, 2 runs (6 atoms): 40 to 126 s each on 16 vCPUs (AMD EPYC).", "PBEsol bands of a bulk crystal, in VASP (6 atoms): 163 s on 32 vCPUs (AMD EPYC).", "RPBE relaxation of a bulk crystal, in VASP, 2 runs (6 atoms): 39 to 134 s each on 16 vCPUs (AMD EPYC).", "RPBE bands of a bulk crystal, in VASP (6 atoms): 176 s on 32 vCPUs (Intel Xeon).", "PBEsol relaxation of a film, in VASP, 2 runs (18 atoms): 1,195 to 1,813 s each on 16 vCPUs (AMD EPYC, Intel Xeon).", "r²SCAN relaxation of a film, in VASP (18 atoms): 2,727 s on 16 vCPUs (Intel Xeon).", "r²SCAN single point of a film, in VASP, 2 runs (18 atoms): 1,474 to 1,763 s each on 16 vCPUs (Intel Xeon).", "r²SCAN bands of a film, in VASP (18 atoms): 4,622 s on 16 vCPUs (AMD EPYC).", "r²SCAN single point of a bulk crystal, in VASP (6 atoms): 429 s on 16 vCPUs (Intel Xeon).", "PBEsol bands of a film, in VASP (18 atoms): 1,993 s on 16 vCPUs (AMD EPYC).", "PBEsol single point of a bulk crystal, in VASP (6 atoms): 196 s on 16 vCPUs (AMD EPYC).", "RPBE bands of a film, in VASP (18 atoms): 1,892 s on 16 vCPUs (Intel Xeon).", "RPBE single point of a bulk crystal, in VASP (6 atoms): 186 s on 16 vCPUs (AMD EPYC)."]}